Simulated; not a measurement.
{"series": "Ions by the loss of OEt from Te(OEt)X, in the gas", "what_changes": "the ligand X", "about": "These values are gathered from the members' own records, and the series may have further members that aren't given here. A pair of members is compared in the methods that have both. The methods disagree on it if two put it in opposite orders, each by more than any stated margin, and it's otherwise too close to tell if one is within that margin. Signs are counted likewise. A percentage is null where the mean size is within the margin. Agreement between methods doesn't show that they're right.", "quantities": [{"quantity": "the threshold at 0 K of dissociative attachment, with the electron on what is lost, in eV", "methods_and_checks": ["A threshold is the least energy that an electron has to bring for the parts at rest, with no barrier or resonance calculated, and a negative one means that the step gives out energy. Single points in PySCF, in a triple-zeta basis with diffuse functions (quadruple zeta for CCSD(T)), on ωB97X-D3(BJ) structures, with a shared spin–orbit shift and, unless the value is vertical, zero-point energy. A member may never have been made. Each ion has the lowest form that any start reached. Other isomers weren't searched for, and may lie lower. Thresholds of attachment aren't checked against measurements."], "members": [{"member": "e⁻ + TeH(OEt) → TeH + OEt⁻ (X = H)", "ωB97M-V": 0.38, "PBE0-D3(BJ)": 0.4, "r²SCAN-D4": 0.32, "B2GP-PLYP-D3(BJ)": 0.42, "CCSD(T)": 0.44}, {"member": "e⁻ + TeCl(OEt) → TeCl + OEt⁻ (X = Cl)", "ωB97M-V": 0.59, "PBE0-D3(BJ)": 0.61, "r²SCAN-D4": 0.56, "B2GP-PLYP-D3(BJ)": 0.65, "CCSD(T)": 0.67}, {"member": "e⁻ + Te(OH)(OEt) → Te(OH) + OEt⁻ (X = OH, hydroxo)", "ωB97M-V": 0.73, "PBE0-D3(BJ)": 0.74, "r²SCAN-D4": 0.68, "B2GP-PLYP-D3(BJ)": 0.77, "CCSD(T)": 0.8}, {"member": "e⁻ + Te(OEt)2 → Te(OEt) + OEt⁻ (X = OEt, ethoxo)", "ωB97M-V": 0.75, "PBE0-D3(BJ)": 0.74, "r²SCAN-D4": 0.67, "B2GP-PLYP-D3(BJ)": 0.77, "CCSD(T)": 0.82}], "agreement": {"margin": 0.05, "all methods": {"on_each_member's_sign": {"agree": 4, "disagree": 0}, "on_each_pair's_order": {"agree": 5, "disagree": 0, "too_close_to_tell": 1}}, "PBE0-D3(BJ) against ωB97M-V": {"on_each_member's_sign": {"agree": 4, "disagree": 0}, "on_each_pair's_order": {"agree": 5, "disagree": 0, "too_close_to_tell": 1}, "mean_difference": 0.01, "mean_absolute_difference_as_percent_of_the_mean_size": 2.4, "mean_absolute_difference_in_changes_between_members_as_percent_of_their_mean_size": 8.0}, "r²SCAN-D4 against ωB97M-V": {"on_each_member's_sign": {"agree": 4, "disagree": 0}, "on_each_pair's_order": {"agree": 5, "disagree": 0, "too_close_to_tell": 1}, "mean_difference": -0.055, "mean_absolute_difference_as_percent_of_the_mean_size": 9.0, "mean_absolute_difference_in_changes_between_members_as_percent_of_their_mean_size": 12.8}, "B2GP-PLYP-D3(BJ) against ωB97M-V": {"on_each_member's_sign": {"agree": 4, "disagree": 0}, "on_each_pair's_order": {"agree": 5, "disagree": 0, "too_close_to_tell": 1}, "mean_difference": 0.04, "mean_absolute_difference_as_percent_of_the_mean_size": 6.5, "mean_absolute_difference_in_changes_between_members_as_percent_of_their_mean_size": 9.6}, "CCSD(T) against ωB97M-V": {"on_each_member's_sign": {"agree": 4, "disagree": 0}, "on_each_pair's_order": {"agree": 5, "disagree": 0, "too_close_to_tell": 1}, "mean_difference": 0.07, "mean_absolute_difference_as_percent_of_the_mean_size": 11.4, "mean_absolute_difference_in_changes_between_members_as_percent_of_their_mean_size": 4.8}}}, {"quantity": "the threshold at 0 K of dissociative ionisation, in eV", "methods_and_checks": ["A threshold is the least energy that an electron has to bring for the parts at rest, with no barrier or resonance calculated, and a negative one means that the step gives out energy. Single points in PySCF, in a triple-zeta basis with diffuse functions (quadruple zeta for CCSD(T)), on ωB97X-D3(BJ) structures, with a shared spin–orbit shift and, unless the value is vertical, zero-point energy. A member may never have been made. Each ion has the lowest form that any start reached. Other isomers weren't searched for, and may lie lower. The check that follows covers only the members that are marked as within it. On 16 measured thresholds of dissociative ionisation (of halomethanes, three hydrides and three carbonyls), ωB97M-V is off by a mean of 0.25 eV (2.1%), which passes the limit of 3% that was set beforehand, as do its trends."], "members": [{"member": "e⁻ + TeH(OEt) → TeH⁺ + OEt + 2 e⁻ (X = H)", "note": "OEt keeps 1 imaginary mode, of up to 64i cm⁻¹, which pushing the atoms that way didn't remove.", "ωB97M-V": 10.99, "PBE0-D3(BJ)": 10.92, "r²SCAN-D4": 10.87, "B2GP-PLYP-D3(BJ)": 11.01, "CCSD(T)": 11.09}, {"member": "e⁻ + TeCl(OEt) → TeCl⁺ + OEt + 2 e⁻ (X = Cl)", "note": "OEt keeps 1 imaginary mode, of up to 64i cm⁻¹, which pushing the atoms that way didn't remove.", "ωB97M-V": 11.03, "PBE0-D3(BJ)": 10.9, "r²SCAN-D4": 10.84, "B2GP-PLYP-D3(BJ)": 11.07, "CCSD(T)": 11.17}, {"member": "e⁻ + Te(OH)(OEt) → Te(OH)⁺ + OEt + 2 e⁻ (X = OH, hydroxo)", "note": "OEt keeps 1 imaginary mode, of up to 64i cm⁻¹, which pushing the atoms that way didn't remove.", "ωB97M-V": 10.89, "PBE0-D3(BJ)": 10.78, "r²SCAN-D4": 10.71, "B2GP-PLYP-D3(BJ)": 10.91, "CCSD(T)": 11.03}], "agreement": {"margin": 0.05, "all methods": {"on_each_member's_sign": {"agree": 3, "disagree": 0}, "on_each_pair's_order": {"agree": 2, "disagree": 0, "too_close_to_tell": 1}}, "PBE0-D3(BJ) against ωB97M-V": {"on_each_member's_sign": {"agree": 3, "disagree": 0}, "on_each_pair's_order": {"agree": 2, "disagree": 0, "too_close_to_tell": 1}, "mean_difference": -0.103, "mean_absolute_difference_as_percent_of_the_mean_size": 0.9, "mean_absolute_difference_in_changes_between_members_as_percent_of_their_mean_size": 42.9}, "r²SCAN-D4 against ωB97M-V": {"on_each_member's_sign": {"agree": 3, "disagree": 0}, "on_each_pair's_order": {"agree": 2, "disagree": 0, "too_close_to_tell": 1}, "mean_difference": -0.163, "mean_absolute_difference_as_percent_of_the_mean_size": 1.5, "mean_absolute_difference_in_changes_between_members_as_percent_of_their_mean_size": 50.0}, "B2GP-PLYP-D3(BJ) against ωB97M-V": {"on_each_member's_sign": {"agree": 3, "disagree": 0}, "on_each_pair's_order": {"agree": 2, "disagree": 0, "too_close_to_tell": 1}, "mean_difference": 0.0267, "mean_absolute_difference_as_percent_of_the_mean_size": 0.2, "mean_absolute_difference_in_changes_between_members_as_percent_of_their_mean_size": 14.3}, "CCSD(T) against ωB97M-V": {"on_each_member's_sign": {"agree": 3, "disagree": 0}, "on_each_pair's_order": {"agree": 2, "disagree": 0, "too_close_to_tell": 1}, "mean_difference": 0.127, "mean_absolute_difference_as_percent_of_the_mean_size": 1.2, "mean_absolute_difference_in_changes_between_members_as_percent_of_their_mean_size": 28.6}}}, {"quantity": "the threshold at 0 K of dissociative attachment, with the electron on what remains, in eV", "methods_and_checks": ["A threshold is the least energy that an electron has to bring for the parts at rest, with no barrier or resonance calculated, and a negative one means that the step gives out energy. Single points in PySCF, in a triple-zeta basis with diffuse functions (quadruple zeta for CCSD(T)), on ωB97X-D3(BJ) structures, with a shared spin–orbit shift and, unless the value is vertical, zero-point energy. A member may never have been made. Each ion has the lowest form that any start reached. Other isomers weren't searched for, and may lie lower. Thresholds of attachment aren't checked against measurements."], "members": [{"member": "e⁻ + TeH(OEt) → TeH⁻ + OEt (X = H)", "note": "OEt keeps 1 imaginary mode, of up to 64i cm⁻¹, which pushing the atoms that way didn't remove.", "ωB97M-V": -0.05, "PBE0-D3(BJ)": -0.12, "r²SCAN-D4": -0.17, "B2GP-PLYP-D3(BJ)": 0.09, "CCSD(T)": 0.09}, {"member": "e⁻ + TeCl(OEt) → TeCl⁻ + OEt (X = Cl)", "note": "OEt keeps 1 imaginary mode, of up to 64i cm⁻¹, which pushing the atoms that way didn't remove.", "ωB97M-V": -0.16, "PBE0-D3(BJ)": -0.19, "r²SCAN-D4": -0.19, "B2GP-PLYP-D3(BJ)": -0.01, "CCSD(T)": 0.0}, {"member": "e⁻ + Te(OH)(OEt) → Te(OH)⁻ + OEt (X = OH, hydroxo)", "note": "OEt keeps 1 imaginary mode, of up to 64i cm⁻¹, which pushing the atoms that way didn't remove.", "ωB97M-V": 0.51, "PBE0-D3(BJ)": 0.45, "r²SCAN-D4": 0.44, "B2GP-PLYP-D3(BJ)": 0.64, "CCSD(T)": 0.65}], "agreement": {"margin": 0.05, "all methods": {"on_each_member's_sign": {"agree": 1, "disagree": 1, "too_close_to_tell": 1}, "on_each_pair's_order": {"agree": 2, "disagree": 0, "too_close_to_tell": 1}}, "PBE0-D3(BJ) against ωB97M-V": {"on_each_member's_sign": {"agree": 2, "disagree": 0, "too_close_to_tell": 1}, "on_each_pair's_order": {"agree": 3, "disagree": 0}, "mean_difference": -0.0533, "mean_absolute_difference_as_percent_of_the_mean_size": 22.2, "mean_absolute_difference_in_changes_between_members_as_percent_of_their_mean_size": 6.0}, "r²SCAN-D4 against ωB97M-V": {"on_each_member's_sign": {"agree": 2, "disagree": 0, "too_close_to_tell": 1}, "on_each_pair's_order": {"agree": 2, "disagree": 0, "too_close_to_tell": 1}, "mean_difference": -0.0733, "mean_absolute_difference_as_percent_of_the_mean_size": 30.6, "mean_absolute_difference_in_changes_between_members_as_percent_of_their_mean_size": 13.4}, "B2GP-PLYP-D3(BJ) against ωB97M-V": {"on_each_member's_sign": {"agree": 1, "disagree": 0, "too_close_to_tell": 2}, "on_each_pair's_order": {"agree": 3, "disagree": 0}, "mean_difference": 0.14, "mean_absolute_difference_as_percent_of_the_mean_size": 58.3, "mean_absolute_difference_in_changes_between_members_as_percent_of_their_mean_size": 3.0}, "CCSD(T) against ωB97M-V": {"on_each_member's_sign": {"agree": 1, "disagree": 0, "too_close_to_tell": 2}, "on_each_pair's_order": {"agree": 3, "disagree": 0}, "mean_difference": 0.147, "mean_absolute_difference_as_percent_of_the_mean_size": 61.1, "mean_absolute_difference_in_changes_between_members_as_percent_of_their_mean_size": 3.0}}}]}